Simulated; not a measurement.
{"formula": "AgNi2TeO6", "space_group": "P1", "property": "electric field gradients and quadrupole couplings", "method": {"name": "r²SCAN+U (U = 2.4 eV on Ni)", "program": "our DFT code", "known_error": "In our tests on 74 crystals, none a known magnet or with a U, 83 quadrupole couplings lay typically 10% from the measured ones, but small ones can be far off, and in four salts with nearly degenerate d orbitals Fe's Mössbauer splittings were mostly 1.6 to 3 times too large."}, "notes": ["The gradients are for atoms at rest. Vzz is the tensor's principal value of largest size. A coupling is the size of eQVzz/h, for the isotope's tabulated quadrupole moment Q (Stone, IAEA, INDC(NDS)-0833, 2021). A site's number counts its element's sites in the structure's order.", "Spin–orbit coupling is left out, which can move the gradients at and beside Te. In our tests it moved some heavy elements' by next to nothing, and Bi's in Bi₂Se₃ by over half.", "The gradients are those of the magnetic state, whose order, uneven filling of the orbitals or slight distortion can give a site a gradient or an asymmetry that the structure's symmetry forbids. Where it makes a site's atoms differ, the largest is given. An NQR line leaves out the hyperfine field of that order, which would split it.", "The remaining notes are on the crystal's structure and ground state.", "r²SCAN+U can choose the wrong magnetic order, or give one to a crystal that really has none."], "caution": "Some of these results are doubtful; see the notes after them.", "values": {"sites": {"Ag": {"Vzz_1e21_V_per_m2": -14.3, "asymmetry": 0.28}, "Ni1": {"Vzz_1e21_V_per_m2": 2.18, "asymmetry": 0.63, "isotope": "61Ni", "quadrupole_coupling_size_MHz": 8.52, "highest_NQR_line_MHz": 4.53}, "Ni2": {"Vzz_1e21_V_per_m2": 4.12, "asymmetry": 0.35, "isotope": "61Ni", "quadrupole_coupling_size_MHz": 16.1, "highest_NQR_line_MHz": 8.23}, "Te": {"Vzz_1e21_V_per_m2": -6.69, "asymmetry": 0.17}, "O1": {"Vzz_1e21_V_per_m2": 11.3, "asymmetry": 0.4, "Vzz_axis": "towards a neighbouring Te", "isotope": "17O", "quadrupole_coupling_size_MHz": 6.97, "highest_NQR_line_MHz": 2.03}, "O2": {"Vzz_1e21_V_per_m2": 7.36, "asymmetry": 0.89, "Vzz_axis": "at 20° to its shortest bond (to Te)", "isotope": "17O", "quadrupole_coupling_size_MHz": 4.56, "highest_NQR_line_MHz": 1.23}, "O3": {"Vzz_1e21_V_per_m2": 12.3, "asymmetry": 0.64, "Vzz_axis": "towards a neighbouring Te", "isotope": "17O", "quadrupole_coupling_size_MHz": 7.61, "highest_NQR_line_MHz": 2.14}, "O4": {"Vzz_1e21_V_per_m2": 9.22, "asymmetry": 0.94, "Vzz_axis": "towards a neighbouring Te", "isotope": "17O", "quadrupole_coupling_size_MHz": 5.71, "highest_NQR_line_MHz": 1.52}, "O5": {"Vzz_1e21_V_per_m2": 10.8, "asymmetry": 0.28, "Vzz_axis": "towards a neighbouring Te", "isotope": "17O", "quadrupole_coupling_size_MHz": 6.66, "highest_NQR_line_MHz": 1.97}, "O6": {"Vzz_1e21_V_per_m2": 7.1, "asymmetry": 0.58, "Vzz_axis": "at 16° to its shortest bond (to Te)", "isotope": "17O", "quadrupole_coupling_size_MHz": 4.39, "highest_NQR_line_MHz": 1.25}}}, "structure": {"cell": {"a": 5.133, "b": 5.263, "c": 5.537, "alpha": 63.52, "beta": 89.52, "gamma": 61.17}, "sites": [["Ag", "1a", 0, 0, 0], ["Ni", "1a", 0.2056, 0.5874, 0.6055], ["Ni", "1a", 0.7228, 0.5579, 0.1406], ["Te", "1a", 0.5159, 0.9694, 0.5422], ["O", "1a", 0.1336, 0.0868, 0.3385], ["O", "1a", 0.3249, 0.1036, 0.8081], ["O", "1a", 0.46, 0.4032, 0.359], ["O", "1a", 0.5602, 0.5457, 0.7997], ["O", "1a", 0.7863, 0.7805, 0.3402], ["O", "1a", 0.9066, 0.7612, 0.8135]], "relaxed_in": "r²SCAN+U (U = 2.4 eV on Ni)", "starting_structure": "a calculated one from the Alexandria database"}, "ground_state": {"method": "r²SCAN+U", "program": "our DFT code", "energy_above_hull_meV_per_atom": 44, "magnetic_order": "ferrimagnetic"}, "notes_on_the_results": {"notes": ["By Löwdin's projections, O1's p orbital along the axis of Vzz holds 1.51 electrons, and the two across it 1.81 each on average; O3's p orbital along the axis of Vzz holds 1.50 electrons, and the two across it 1.82 each on average; O5's p orbital along the axis of Vzz holds 1.52 electrons, and the two across it 1.80 each on average. These counts move charge from anions to cations, so they compare only between sites with like neighbours, and to about 0.03 electron. In our tests such counts followed large changes of a gradient, but not always those of about 10%.", "The gradient at Ni1 and Ni2 is less sure than the known error says. In our repeats of gradients over 0.3 × 10²¹ V/m² that passed our other checks, our DFT code's and VASP's sizes differed by over a quarter at 17 of 48 sites of Ni and 12 of 44 of Ir, against 4% of all others.", "Where the asymmetry is near 1, Vzz's sign and axis say little.", "The remaining notes are on the crystal's structure and ground state.", "The crystal's relaxation began in space group R3 with 10 atoms in the primitive cell, and didn't keep that symmetry.", "The electrons with a U may settle in several states, and this is the lowest that a search found in this cell.", "The crystal has moments on Ag, which has no U, and in our tests on such compounds so narrow a gap in r²SCAN+U was typically a seventh of HSE06's."]}, "run_times": {"this_property": ["Our DFT code, r²SCAN+U single point with electric field gradients (20 atoms, 400 k-points, spin-polarised): 3.9 min on 16 vCPUs (AMD EPYC).", "Our DFT code, r²SCAN+U single point (20 atoms, 400 k-points, spin-polarised): 4.8 min on 16 vCPUs (AMD EPYC).", "Together these used 2.3 vCPU-hours."]}}